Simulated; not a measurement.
{"formula": "CoNi7", "space_group": "P-6m2", "property": "surface energy and work function", "of": {"face": "(1 0 -1 1)", "terminations": ["CoNi, with 2 Ni at 0.98 Å beneath it as cut", "2 Ni, with 2 Ni at 0.98 Å and 2 Ni at 1.46 Å beneath it as cut"]}, "method": {"name": "r²SCAN on a slab", "program": "dft", "known_error": "In our r²SCAN tests on four faces of Fe and Ni, work functions were 0.25 to 1.0 eV too low, and Fe's mean surface energy matched measurement; other magnets' are untested."}, "notes": ["The slab was started in the crystal's magnetic order, and no other was tried at the face.", "The surface stress is rough: in our test on one face of a metal, it went from 0.8 to 1.9 N/m with the mesh and the thickness.", "The moments are sizes, for each element's outermost atoms, however deep those lie. Each is within a sphere whose radius is about 0.4 of its atom's shortest bond, so a change in that bond at the face changes the value by that alone.", "The cut breaks 52.0 Ni–Ni (2.46 to 2.47 Å) and 17.3 Co–Ni (2.46 to 2.47 Å) bonds per nm², for the two new faces together.", "The slab's two sides differ, so its energy and stress are their means, and any pair of numbers is in the order of the terminations.", "The slab is bare and stoichiometric. A learned potential (PET-OMat) chose its cut and starting positions, from which r²SCAN relaxed it, with its middle held. A reconstruction may have been missed, and no other thickness was tried.", "The remaining notes are on the crystal's structure and ground state.", "r²SCAN puts the magnetic metals Cr, Fe and Co too low in energy beside many of their compounds, so one that has been made can seem unstable, most of all where that element is among its competing phases.", "r²SCAN can give a metal moments that are too large, or that the real one lacks, and can choose the wrong order."], "caution": "The crystal's structure or ground state is in some doubt; see the notes after the results.", "structure": {"cell": {"a": 4.915, "c": 4.034}, "sites": [["Co", "1a", 0, 0, 0], ["Ni", "1d", "1/3", "2/3", 0.5], ["Ni", "3j", 0.4999, 0.5001, 0], ["Ni", "3k", 0.8335, 0.1665, 0.5]], "relaxed_in": "r²SCAN", "starting_structure": "a calculated one from the Alexandria database", "slab": {"atoms": 32, "thickness_A": 11.7, "surface_cell": {"a": 4.92, "b": 6.36, "gamma": 67.3}}}, "values": {"mean_surface_energy_J_per_m2": 2.46, "work_function_eV": [4.51, 4.54], "mean_tensile_surface_stress_averaged_over_directions_N_per_m": 2.0, "outer_atoms_move_out_from_slab_middle_A": [{"Ni": -0.12, "Co": -0.15}, {"Ni": -0.12}], "moment_within_spheres_of_topmost_atoms_μB": [{"Ni": 0.88, "Co": 2.09}, {"Ni": 0.9, "Co": 2.07}], "their_moment_within_spheres_in_the_crystal_μB": [{"Ni": 0.8, "Co": 2.07}, {"Ni": 0.78, "Co": 2.07}]}, "ground_state": {"method": "r²SCAN", "program": "dft", "energy_above_hull_meV_per_atom": 46, "magnetic_order": "ferromagnetic"}, "notes_on_the_results": {"notes": ["Another cut of this face gives 2.45 J/m², as the mean of its two sides.", "The remaining notes are on the crystal's structure and ground state.", "Another structure of this formula, one from Alexandria in space group Fm-3m, lies 35 meV per atom below the crystal."]}, "run_times": {"this_property": ["The learned potential PET-OMat, first guess at the structure, which DFT may not use (8 atoms): 9 s on 4 vCPUs (Intel Xeon).", "The learned potential PET-OMat, screening and relaxations of candidate slabs, 3 runs (at most 96 atoms): from 49 s (1 face) to 2.0 min (12 faces) on 16 vCPUs (AMD EPYC), summing to 4.5 min.", "r²SCAN relaxation in a fixed cell, 5 runs (spin-polarised, cell with vacuum): from 74 s (24 atoms, 64 k-points, 5 steps) to 6.3 min (32 atoms, 64 k-points, 5 steps) on 16 vCPUs (Intel Xeon), summing to 16 min.", "r²SCAN single point, 8 runs (spin-polarised): from 38 s (8 atoms, 2,057 k-points) to 8.2 min (32 atoms, 121 k-points, cell with vacuum) on 16 vCPUs (Intel Xeon), summing to 25 min.", "Together these used 12 vCPU-hours.", "These runs were for 5 cuts of its faces together."]}}